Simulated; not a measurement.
{"material": "amorphous SiO₂/largely crystalline HfO₂ with an oxide layer of 50% Ca and 50% V", "family": "dipole layers between amorphous silica and largely crystalline hafnia", "design": {"dopant": "V", "codopant": "Ca", "share": 50}, "added_cations_1e14_per_cm2": {"Ca": 3.63, "V": 3.63}, "method": "Learned potentials made this structure. NEP89 quenched the two films, and PET-MAD relaxed them, and then, with every mass set to 25 u, melted the middle of the stack at 5000 K, held it at 3200 K for 4.5 ps, cooled it to 1400 K in 9 ps and then to 100 K, and relaxed it. r²SCAN at 500 eV (PAW, Γ point, dipole correction) then relaxed it for up to 12 steps, towards 0.12 eV/Å. Atoms tagged 0 stayed where the potentials put them, and those tagged 2 moved as one body. The undoped stacks' and crystalline oxides' values were calculated beforehand in the DFT code, with the same PAW files. A threshold shift is the vacuum step of a blank, which is the same stack with a layer of HfO₂, less this stack's.", "check_against_measurements": "This method missed its check: for six elements, differences between mean shifts were 0.32 V off, where 0.25 was allowed and predicting no change gives 0.44. That supports a large change's direction, and not its size. The other quantities are unchecked. No measured shift was compared for Ca. No measured shift was compared for V.", "limits": "There is no silicon channel, gate metal or fixed charge, and the layer was put at the interface by hand. The potentials have no explicit long-range electrostatics. PET-MAD's energies favour large dipoles more than r²SCAN's do, so it probably exaggerates differences between layers. The slab's free faces can set its gap. The melt's height is fixed by an assumed volume for each oxide, which the added thickness mostly repeats.", "note": "This is one small glass. Its step scatters from glass to glass by 0.6 to 1.2 V, depending on the layer, so only the mean of many is a prediction. A state's shares are as the DFT code divides it among the atoms, and another division would give other shares.", "zero_of_the_shifts": "The blank only adds HfO₂ to HfO₂, which should shift nothing, yet its vacuum step lies 0.26 ± 0.05 V from that of the stack with no layer, for an unknown cause. So the zero of these shifts is unsure by about that much, and those from the blank were mostly more negative than the measured ones.", "threshold_shift_of_all_cells_V": {"mean": -0.454, "standard_error": 0.074, "cells": 126, "mean_from_the_stack_with_no_layer": -0.197}, "r2SCAN": {"vacuum_step_hafnia_less_silica_eV": -1.118, "slab_gap_eV": 2.032, "highest_filled_state_shares": {"Si": 0.04, "O": 0.93, "Hf": 0.0, "V": 0.0, "Ca": 0.02}, "lowest_empty_state_shares": {"Si": 0.0, "O": 0.25, "Hf": 0.03, "V": 0.72, "Ca": 0.0}, "threshold_shift_V": -0.274, "largest_force_left_eV_per_angstrom": 0.095, "dopants": {"Ca": {"effective_coordination_number": 4.66, "oxygen_bond_angstrom": 2.308, "share_of_its_oxygens_on_Si": 0.35, "share_of_its_oxygens_on_Hf": 0.8}, "V": {"effective_coordination_number": 4.23, "oxygen_bond_angstrom": 1.75, "share_of_its_oxygens_on_Si": 0.06, "share_of_its_oxygens_on_Hf": 0.89}}, "Si_O_Si_bridges": 45, "oxygens_on_one_Si": 6, "O_O_bonds": 0}, "structure_from_the_learned_potentials": {"cell_angstrom": [10.5, 10.5, 29.0], "elements": "Si O O O O O O O O O Si Si O Si O O O O O Si O O Si Si Si O O Si O O O O O Si Si Si Si O O O Si O Si O O Si O Si O O O O O O O Si Si O O Si O Si Si O O Si O O O O O Si Hf Hf O Hf Hf O O O Hf O Hf O O O O O O O O O O O Hf Hf O O O O O O O O O O O Hf O O O Hf O Hf Hf O Hf O O Hf O Hf Hf O O Hf O O Hf O O Hf Hf O Hf O O O Hf O Hf O O Hf O V V O O O O Ca V O Ca O Ca O O V O O O O Ca O", "tags": "0100100000001111101000011001101000111101010101101010101100100110000111101112121222122222222111221122211212211212121112121222111221112121111212211111111111111111111111", "positions_angstrom": [[1.001, 0.464, 6.111], [0.985, 9.891, 10.157], [0.733, 9.462, 5.484], [10.414, 1.648, 5.77], [0.452, 0.585, 16.259], [9.079, 9.995, 8.448], [3.467, 5.588, 7.323], [7.79, 6.24, 5.123], [2.524, 7.428, 5.498], [0.857, 7.606, 7.436], [3.625, 1.691, 6.575], [9.263, 5.832, 5.706], [9.93, 4.167, 10.708], [7.381, 1.382, 13.003], [8.805, 1.807, 12.317], [6.123, 4.994, 11.426], [5.738, 8.213, 12.21], [1.061, 4.887, 7.673], [8.725, 4.262, 12.833], [0.24, 6.236, 8.066], [2.949, 3.075, 7.061], [9.174, 3.035, 7.803], [0.988, 7.881, 5.834], [6.93, 5.855, 10.289], [3.58, 2.872, 10.405], [4.939, 6.402, 5.175], [7.831, 2.153, 5.745], [1.06, 0.834, 10.991], [0.083, 6.458, 9.642], [4.55, 7.909, 7.255], [4.843, 2.112, 9.771], [6.599, 3.22, 7.803], [0.977, 0.293, 7.717], [2.572, 4.368, 7.936], [8.846, 3.208, 11.51], [0.009, 0.086, 8.991], [9.778, 5.834, 10.882], [7.392, 9.191, 10.329], [10.41, 6.859, 5.113], [6.61, 0.177, 12.303], [3.802, 6.824, 6.29], [7.867, 2.724, 10.258], [9.294, 2.764, 6.179], [7.709, 4.943, 9.209], [5.089, 1.95, 5.907], [6.094, 9.46, 11.324], [2.985, 4.076, 9.482], [7.906, 3.385, 8.78], [2.379, 1.847, 10.727], [3.947, 0.714, 7.808], [6.367, 2.67, 12.837], [9.305, 6.053, 7.33], [10.387, 1.439, 9.942], [6.349, 5.993, 7.285], [10.476, 6.176, 12.288], [5.482, 3.984, 12.536], [7.565, 9.588, 8.779], [6.233, 4.165, 5.348], [0.611, 4.542, 14.134], [6.339, 5.727, 5.678], [6.504, 0.295, 8.553], [5.002, 0.624, 9.086], [9.797, 5.339, 13.54], [2.498, 0.951, 5.663], [7.126, 8.416, 7.76], [6.422, 2.822, 6.216], [9.533, 4.225, 5.453], [8.258, 6.469, 11.033], [5.906, 6.895, 9.564], [4.002, 3.499, 11.892], [4.872, 10.04, 10.311], [5.906, 7.376, 7.99], [10.273, 10.469, 18.187], [8.65, 2.705, 19.773], [8.808, 9.097, 18.013], [8.703, 6.976, 23.458], [5.199, 8.044, 19.781], [1.699, 8.23, 21.874], [10.451, 8.412, 16.08], [1.702, 0.256, 22.068], [3.452, 9.642, 22.357], [5.202, 8.23, 21.876], [5.285, 2.56, 19.655], [10.455, 5.826, 23.882], [3.452, 3.02, 23.829], [8.702, 5.504, 22.072], [10.452, 8.266, 23.83], [5.2, 2.98, 21.872], [6.948, 3.018, 23.828], [6.951, 8.269, 23.833], [3.453, 0.579, 23.882], [3.176, 0.101, 16.223], [5.45, 6.449, 18.443], [7.058, 6.602, 20.248], [3.452, 4.391, 22.357], [10.452, 9.641, 22.36], [6.72, 2.879, 16.063], [2.105, 6.665, 15.121], [10.452, 3.018, 23.827], [6.951, 0.579, 23.887], [1.702, 2.981, 21.872], [8.294, 6.622, 18.215], [0.004, 3.964, 20.275], [3.453, 5.829, 23.885], [3.494, 9.387, 20.24], [8.701, 8.231, 21.876], [5.204, 0.255, 22.068], [8.526, 7.327, 16.246], [6.804, 4.161, 20.274], [5.201, 5.505, 22.069], [2.253, 2.72, 15.242], [6.951, 9.641, 22.362], [1.627, 9.605, 18.358], [1.703, 6.976, 23.456], [1.752, 4.609, 15.882], [4.884, 9.098, 18.134], [5.631, 4.508, 15.997], [8.701, 0.254, 22.073], [7.26, 8.56, 15.636], [5.202, 1.726, 23.456], [3.389, 6.86, 19.937], [8.702, 1.727, 23.457], [5.201, 6.976, 23.458], [6.95, 5.83, 23.882], [3.412, 4.134, 20.097], [3.562, 0.103, 18.51], [10.397, 1.641, 19.338], [10.452, 0.579, 23.883], [1.703, 1.728, 23.456], [0.02, 7.0, 19.804], [10.307, 9.489, 20.169], [1.696, 8.095, 19.754], [6.95, 4.392, 22.357], [2.156, 1.73, 17.892], [10.453, 4.392, 22.357], [3.41, 1.59, 20.004], [8.251, 4.142, 18.41], [6.895, 5.907, 16.072], [8.71, 8.054, 19.779], [1.705, 5.506, 22.066], [1.726, 2.842, 19.697], [3.448, 8.27, 23.828], [8.701, 2.98, 21.874], [3.59, 5.411, 18.523], [0.168, 5.882, 16.48], [1.192, 7.307, 16.352], [8.255, 2.107, 15.945], [6.937, 9.166, 20.142], [5.139, 1.268, 18.114], [8.932, 6.375, 14.43], [5.375, 4.104, 18.192], [6.588, 7.102, 13.82], [6.937, 5.449, 18.958], [0.923, 0.943, 12.546], [6.74, 10.137, 17.407], [1.76, 4.268, 18.029], [10.205, 5.269, 18.543], [9.454, 3.162, 15.744], [8.547, 1.194, 17.413], [1.994, 1.257, 16.255], [7.804, 1.063, 14.546], [5.293, 4.765, 13.943], [2.115, 7.046, 17.84], [7.048, 1.622, 19.908], [1.789, 2.846, 13.021], [3.67, 5.006, 16.396]]}, "structure_after_r2SCAN": {"cell_angstrom": [10.5, 10.5, 29.0], "elements": "Si O O O O O O O O O Si Si O Si O O O O O Si O O Si Si Si O O Si O O O O O Si Si Si Si O O O Si O Si O O Si O Si O O O O O O O Si Si O O Si O Si Si O O Si O O O O O Si Hf Hf O Hf Hf O O O Hf O Hf O O O O O O O O O O O Hf Hf O O O O O O O O O O O Hf O O O Hf O Hf Hf O Hf O O Hf O Hf Hf O O Hf O O Hf O O Hf Hf O Hf O O O Hf O Hf O O Hf O V V O O O O Ca V O Ca O Ca O O V O O O O Ca O", "tags": "0100100000001111101000011001101000111101010101101010101100100110000111101112121222122222222111221122211212211212121112121222111221112121111212211111111111111111111111", "positions_angstrom": [[1.001, 0.464, 6.111], [0.951, 9.831, 10.141], [0.733, 9.462, 5.484], [10.414, 1.648, 5.77], [-0.21, 0.379, 16.187], [9.079, 9.995, 8.448], [3.467, 5.588, 7.323], [7.79, 6.24, 5.123], [2.524, 7.428, 5.498], [0.857, 7.606, 7.436], [3.625, 1.691, 6.575], [9.263, 5.832, 5.706], [9.908, 4.172, 10.813], [7.325, 1.404, 13.007], [8.759, 1.878, 12.369], [5.993, 4.987, 11.399], [5.656, 8.212, 12.14], [1.061, 4.887, 7.673], [8.366, 4.35, 12.71], [0.24, 6.236, 8.066], [2.949, 3.075, 7.061], [9.174, 3.035, 7.803], [0.988, 7.881, 5.834], [6.86, 5.844, 10.288], [3.523, 2.815, 10.363], [4.939, 6.402, 5.175], [7.831, 2.153, 5.745], [1.043, 0.77, 10.97], [0.061, 6.426, 9.656], [4.55, 7.909, 7.255], [4.836, 2.128, 9.746], [6.599, 3.22, 7.803], [0.977, 0.293, 7.717], [2.572, 4.368, 7.936], [8.729, 3.246, 11.511], [0.007, 0.064, 8.983], [9.702, 5.86, 10.895], [7.38, 9.199, 10.327], [10.41, 6.859, 5.113], [6.623, 0.153, 12.326], [3.802, 6.824, 6.29], [7.846, 2.689, 10.238], [9.294, 2.764, 6.179], [7.681, 4.923, 9.237], [5.089, 1.95, 5.907], [6.082, 9.472, 11.315], [2.937, 4.052, 9.481], [7.906, 3.385, 8.78], [2.362, 1.745, 10.634], [3.947, 0.714, 7.808], [6.254, 2.637, 12.795], [9.305, 6.053, 7.33], [10.374, 1.405, 9.936], [6.349, 5.993, 7.285], [10.251, 6.222, 12.366], [5.348, 3.936, 12.481], [7.565, 9.588, 8.779], [6.233, 4.165, 5.348], [0.122, 4.409, 14.099], [6.339, 5.727, 5.678], [6.504, 0.295, 8.553], [5.004, 0.633, 9.078], [9.422, 5.368, 13.512], [2.498, 0.951, 5.663], [7.126, 8.416, 7.76], [6.422, 2.822, 6.216], [9.533, 4.225, 5.453], [8.184, 6.505, 10.972], [5.854, 6.888, 9.55], [3.89, 3.435, 11.85], [4.867, 10.071, 10.313], [5.906, 7.376, 7.99], [9.703, 10.123, 18.094], [8.04, 2.319, 19.668], [8.151, 8.828, 17.947], [8.078, 6.595, 23.368], [4.581, 7.745, 19.681], [1.074, 7.849, 21.784], [9.924, 8.264, 16.151], [1.078, -0.125, 21.979], [2.827, 9.262, 22.268], [4.577, 7.85, 21.786], [4.654, 2.246, 19.567], [9.83, 5.445, 23.792], [2.827, 2.638, 23.739], [8.077, 5.123, 21.982], [9.827, 7.885, 23.741], [4.576, 2.599, 21.782], [6.323, 2.637, 23.738], [6.326, 7.888, 23.743], [2.828, 0.198, 23.792], [2.5, -0.219, 16.113], [4.847, 6.173, 18.343], [6.429, 6.236, 20.196], [2.827, 4.01, 22.268], [9.827, 9.26, 22.27], [6.48, 2.906, 15.971], [1.537, 6.494, 15.075], [9.828, 2.637, 23.737], [6.326, 0.198, 23.797], [1.078, 2.6, 21.783], [7.69, 6.322, 18.161], [-0.628, 3.601, 20.174], [2.828, 5.448, 23.795], [2.877, 9.042, 20.134], [8.076, 7.85, 21.786], [4.579, -0.126, 21.978], [7.994, 7.23, 16.265], [6.164, 3.797, 20.199], [4.576, 5.124, 21.979], [1.671, 2.478, 15.178], [6.327, 9.26, 22.272], [1.037, 9.28, 18.277], [1.079, 6.595, 23.366], [1.119, 4.33, 15.9], [4.319, 8.859, 18.054], [5.138, 4.384, 15.935], [8.076, -0.127, 21.983], [6.747, 8.45, 15.588], [4.578, 1.345, 23.366], [2.802, 6.504, 19.897], [8.077, 1.346, 23.368], [4.577, 6.595, 23.368], [6.326, 5.449, 23.792], [2.85, 3.767, 19.999], [2.937, -0.195, 18.395], [9.837, 1.264, 19.292], [9.828, 0.198, 23.793], [1.078, 1.347, 23.366], [-0.568, 6.668, 19.678], [9.687, 9.136, 20.073], [1.112, 7.742, 19.673], [6.326, 4.011, 22.267], [1.548, 1.458, 17.774], [9.828, 4.011, 22.267], [2.782, 1.234, 19.916], [7.618, 3.823, 18.369], [6.326, 5.825, 16.018], [8.104, 7.724, 19.701], [1.08, 5.125, 21.976], [1.106, 2.505, 19.609], [2.823, 7.889, 23.738], [8.076, 2.599, 21.784], [3.011, 5.095, 18.456], [-0.378, 5.726, 16.476], [0.678, 7.12, 16.332], [7.994, 2.097, 16.052], [6.327, 8.815, 20.078], [4.471, 1.047, 17.964], [8.495, 6.329, 14.414], [4.846, 3.842, 18.101], [6.125, 7.023, 13.827], [6.319, 5.112, 18.901], [0.898, 0.92, 12.519], [6.14, 9.994, 17.368], [1.168, 3.999, 17.999], [9.554, 4.919, 18.44], [9.312, 3.094, 16.126], [7.983, 1.062, 17.465], [1.365, 0.986, 16.131], [7.721, 1.145, 14.572], [5.013, 4.675, 13.878], [1.637, 6.759, 17.777], [6.407, 1.272, 19.788], [1.549, 2.901, 12.934], [3.099, 4.706, 16.3]]}, "run_times": ["melt and quench of 2 cells with the learned potential PET-MAD, 64 runs (166 atoms): 2,355 to 5,177 s each on 4 vCPUs (AMD EPYC, Intel Xeon).", "r²SCAN relaxation, 128 runs (166 atoms): 123 to 894 s each on 16 vCPUs (AMD EPYC, Intel Xeon).", "HSE06 single point, 4 runs (166 atoms): 862 to 1,132 s each on 16 vCPUs (Intel Xeon)."]}